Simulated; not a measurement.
{"formula": "Ni2Pt2Cu3", "space_group": "C2/m", "property": "magnetic ground state among collinear orders", "method": {"name": "r²SCAN", "program": "dft", "known_error": "On metals of V to Ni other than oxides and halides in our tests, it told rightly whether a magnet has a net moment or is an antiferromagnet in 82 of 96, made strong magnets' net moments 14% too large on average, and gave moments to 13 of 22 that have no magnetic order. Its competing phases and elements may have used any of our builds. Put on one zero, their energies agreed within 0.13 meV per atom in nine of ten, but about one magnetic run in fifty ended in another state."}, "notes": ["The moments are spins alone, and a site's is that within a sphere whose radius is about 0.4 of its atom's shortest bond.", "The values with spin–orbit coupling rest on a further run, with no atom moved and the spins started along c. All the others leave it out.", "Plain r²SCAN's moments in the antiferromagnetic metals that we tested were about right where the measured ones are large, but 1 to 2 μB too high where those are about 2 μB or less. Plain r²SCAN also gives moments, small or large, to many metals that have no magnetic order."], "caution": "Some of these results are doubtful; see the notes after them.", "values": {"magnetic_order": "antiferromagnetic", "kind_of_order_is_decided_in_this_method": false, "net_moment_μB_per_formula_unit": 0.0, "site_moments_μB": {"Ni": [0.79, -0.79], "Pt": [0.16, -0.16]}, "with_spin_orbit": {"sizes_of_spin_moments_μB": {"Ni": 0.76, "Pt": 0.16}}, "without_it_on_the_same_k_points": {"sizes_of_spin_moments_μB": {"Ni": 0.8, "Pt": 0.16}}, "list_of_orders": [{"order": "the ground state's order (spins opposed in none of the Ni–Ni pairs at 2.55 Å, none at 2.58 Å and all at 5.30 Å)", "energy_meV_per_magnetic_atom": -1.7}, {"order": "parallel spins", "energy_meV_per_magnetic_atom": 0}, {"order": "spins opposed in none of the Ni–Ni pairs at 2.55 Å, 1/4 at 2.58 Å and all at 5.30 Å", "energy_meV_per_magnetic_atom": 30}, {"order": "spins opposed in none of the Ni–Ni pairs at 2.55 Å, all at 2.58 Å and none at 5.30 Å (0.6 μB on Ni)", "energy_meV_per_magnetic_atom": 49}, {"order": "spins opposed in all of the Ni–Ni pairs at 2.55 Å, none at 2.58 Å and none at 5.30 Å (0.6 μB on Ni)", "energy_meV_per_magnetic_atom": 49}]}, "structure": {"cell": {"a": 8.151, "b": 3.669, "c": 5.882, "beta": 98.21}, "sites": [["Ni", "4i", 0.1426, 0, 0.4337], ["Pt", "4i", 0.4257, 0, 0.2821], ["Cu", "2a", 0, 0, 0], ["Cu", "4i", 0.2876, 0, 0.8565]], "relaxed_in": "r²SCAN", "starting_structure": "a calculated one from the Alexandria database"}, "ground_state": {"method": "r²SCAN", "program": "dft", "energy_above_hull_meV_per_atom": 46}, "notes_on_the_results": {"notes": ["By their coarse meshes of k-points, the list's energies can be several meV off.", "The magnetic order is undecided, since the lowest states are too close to rank with confidence. One of them has a net moment of 1.7 μB per formula unit, and the values are for another. Spins are parallel out to 4.47 Å, and opposed in all of the Ni–Ni pairs at 5.30 Å and in none at 5.77 Å.", "This is the lowest state found from 14 collinear starts. The list's distances and energies, per Ni, are from rougher runs with fewer k-points, on the structure relaxed from parallel spins. With the full k-points, and relaxed only where that promised a gain, this state lies 2.6 meV per Ni below parallel spins. Relaxing this order promised next to no gain, so its structure is the one to which the parallel start relaxed. The list leaves out further states, from +49 up."]}}